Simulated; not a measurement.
{"formula": "NaBaYWO6", "space_group": "F-43m", "property": "orbital make-up of the electronic states", "method": {"name": "r²SCAN, with Löwdin's projections of the states", "program": "our DFT code", "known_error": "In our tests on 61 crystals, our DFT code and VASP agreed within 0.05 eV on a centre and 1 point on a share nine times in ten, but another choice of orbitals often changes a share by 10 to 60% of itself, and typically moves a centre by 0.1 eV, or by 0.3 for an early metal's d and 0.7 for a metal's p."}, "notes": ["Our DFT code projects the states on free atoms' orbitals, made orthogonal by Löwdin's method, and our own script averages over energy, so counts and shares are approximate.", "A shell's centre is the mean energy of the middle 80% of its filled states, over all its element's atoms, and its marks are the means around their 10% and 90% points. Its count includes its share of the bonds, so a formally empty shell has one too.", "What a shell has below the lowest energy that is counted, as in the 2s bands of N, O and F, is left out, so its count can be short.", "Energies are from the valence-band top, and states are counted down to −12 eV, or −17 for Ba 5p. A shell may have gaps between its marks, so its centre is a mean and needn't be a level. Weight in a distant band can pull a mark far out, and the centre too.", "The shares of the highest filled and the lowest empty state are means over any states that are degenerate with them. Those within 0.3 eV can differ, since a flatter band nearby can outweigh that state.", "The rest of the states lies in shells that aren't named, such as most elements' outer s, or in no orbital, as between the atoms. Most metals' empty p shells aren't projected on, so their neighbours' counts and shares take in part of that weight.", "The empty d shell of Ba is projected on for the shares, and not for the counts.", "The d shells of Ba and Y are wide enough to take in part of the neighbours' states, so their weight in the filled states can be too high.", "These states are calculated without spin–orbit coupling, which would split Ba 5p and W 5d.", "The remaining notes are on the crystal's structure and ground state.", "The gap in r²SCAN is typically 20 to 30% too narrow, by our tests."], "structure": {"cell": {"a": 8.3}, "sites": [["Na", "4a", 0, 0, 0], ["Ba", "4b", 0.5, 0.5, 0.5], ["Y", "4c", 0.25, 0.25, 0.25], ["W", "4d", 0.75, 0.75, 0.75], ["O", "24g", 0.5186, 0.25, 0.25]], "relaxed_in": "r²SCAN", "starting_structure": "a calculated one from the Materials Project"}, "values": {"filled_shells": {"Ba 5p": {"electrons_per_atom": 5.9, "centre_eV": -10.76, "lower_mark_eV": -10.9, "upper_mark_eV": -9.8}, "Y 4d": {"electrons_per_atom": 1.3, "centre_eV": -2.67, "lower_mark_eV": -5.2, "upper_mark_eV": -1.0}, "W 5d": {"electrons_per_atom": 3.0, "centre_eV": -4.06, "lower_mark_eV": -4.7, "upper_mark_eV": -3.6}, "O 2p": {"electrons_per_atom": 5.0, "centre_eV": -2.01, "lower_mark_eV": -4.3, "upper_mark_eV": -0.4}}, "shares_within_0.3_eV_of_the_valence_band_top_percent": {"O 2p": 98, "the rest": 1}, "shares_within_0.3_eV_of_the_conduction_band_bottom_percent": {"W 5d": 57, "Y 4d": 22, "O 2p": 13, "Ba 5d": 5, "the rest": 3}, "shares_of_the_highest_filled_state_percent": {"O 2p": 99, "the rest": 1}, "shares_of_the_lowest_empty_state_percent": {"W 5d": 61, "Y 4d": 23, "O 2p": 8, "Ba 5d": 5, "the rest": 3}}, "ground_state": {"method": "r²SCAN", "program": "our DFT code", "energy_above_hull_meV_per_atom": 44, "magnetic_order": "none"}, "notes_on_the_results": {"notes": ["The highest energy at which Ba 5p holds most of the states is −10.50 eV, and the next band begins 5.55 eV above that."]}, "run_times": {"this_property": ["Our DFT code, r²SCAN single point with density of states, 2 runs (10 atoms, 6×6×6 k-mesh, 12×12×12 k-mesh for the density of states): 5 to 10 s each on 16 vCPUs.", "Of these, the runs added for the analysis of the shells (methods run: r²SCAN) used 2.7 vCPU-minutes.", "Of these, the runs added for the analysis of the band edges (methods run: r²SCAN) used 80 vCPU-seconds.", "A calculation may also rest on runs that weren't added for it."]}}